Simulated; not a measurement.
{"formula": "Ge3Sb4O12", "space_group": "I-43d", "property": "Seebeck coefficient against doping and temperature", "of": {"carriers": "holes"}, "method": {"name": "Boltzmann equation at a constant relaxation time, on HSE06's bands with spin–orbit coupling, as our own script fitted them to its levels and r²SCAN's", "program": "The DFT code and BoltzTraP2 26.3.1", "known_error": "In our only tests with gaps over 1 eV in r²SCAN, on three oxides and TiCoSb, whose gaps reach 2.2 eV, it fell short of all 14 measured coefficients, typically by a third."}, "notes": ["BoltzTraP2 interpolated the bands from 40 k-points that symmetry leaves distinct, and misses further points near the edges by about 3 meV.", "Each mass is that of one parabolic band with as many holes and the same conductivity or Seebeck coefficient.", "While one sign of carrier conducts, the coefficient depends on how the relaxation time changes with energy, and not on its length. The second set of values has scattering in proportion to the density of states, which in doped crystals missed measurements by more, nearly always falling short, and sometimes had the wrong sign.", "The highest power factor is sought among the dopings of 10¹⁷ to 10²¹ per cm³ that give the coefficient the carriers' own sign, and leave the Fermi level within 0.5 eV of the gap.", "Doping only moves the Fermi level in the static crystal's bands, which is crude at 10²¹ per cm³. Phonon drag and polarons are left out, and whether the crystal can be so doped or so heated isn't calculated.", "The remaining notes are on the crystal's structure and ground state.", "The gap in r²SCAN is typically 20 to 30% too narrow, by our tests."], "structure": {"cell": {"a": 10.553}, "sites": [["Ge", "12a", 0.375, 0, 0.25], ["Sb", "16c", 0.0979, 0.0979, 0.0979], ["O", "48e", 0.0337, 0.1189, 0.6786]], "relaxed_in": "r²SCAN", "starting_structure": "a calculated one from the Materials Project"}, "values": {"net_doping_per_cm3": [1e+18, 1e+19, 1e+20, 1e+21], "seebeck_coefficient_microvolt_per_K": {"300 K": [678, 480, 284, 99], "600 K": [735, 536, 338, 138], "900 K": [768, 569, 371, 172]}, "seebeck_coefficient_with_scattering_by_density_of_states_microvolt_per_K": {"300 K": [622, 424, 230, 53], "600 K": [696, 498, 300, 104], "900 K": [740, 542, 344, 149]}, "conductivity_over_relaxation_time_1e18_per_ohm_m_s": {"300 K": [0.0081, 0.081, 0.79, 6.5], "600 K": [0.0051, 0.051, 0.5, 4.1], "900 K": [0.0035, 0.035, 0.34, 2.9]}, "fermi_level_below_the_valence_band_top_eV": {"300 K": [-0.14, -0.08, -0.02, 0.06], "600 K": [-0.35, -0.23, -0.11, 0.02], "900 K": [-0.57, -0.4, -0.22, -0.02]}, "conductivity_mass_in_electron_masses": {"300 K": [3.5, 3.5, 3.6, 4.3], "600 K": [5.5, 5.5, 5.6, 6.8], "900 K": [8.1, 8.2, 8.3, 9.7]}, "seebeck_mass_in_electron_masses": {"300 K": [4.2, 4.2, 4.1, 3.6], "600 K": [3.2, 3.2, 3.2, 2.7], "900 K": [2.8, 2.8, 2.8, 2.5]}, "highest_power_factor_over_relaxation_time_1e10_W_per_m_K2_s": {"300 K": 8.7, "600 K": 9.1, "900 K": 8.8}, "doping_at_that_power_factor_per_cm3": {"300 K": 4e+20, "600 K": 5e+20, "900 K": 7e+20}, "seebeck_coefficient_at_that_power_factor_microvolt_per_K": {"300 K": 174, "600 K": 198, "900 K": 198}, "gap_of_these_bands_eV": 4.77}, "ground_state": {"method": "r²SCAN", "program": "dft", "energy_above_hull_meV_per_atom": 8, "magnetic_order": "none"}, "notes_on_the_results": {"notes": ["The bands are r²SCAN's, corrected by a fit to HSE06's own levels at 33 k-points. Near the edges the fit misses a point that is left out of it by about 1 meV, on average.", "The bands have a gap of 4.77 eV, against a gap of 3.98 eV in r²SCAN with spin–orbit coupling.", "Within 0.3 eV of their top, the valence bands have maxima at H (one valley, shared by 2 bands), at Γ (one valley, 0.23 eV lower) and at P (2 valleys, 0.25 eV lower). Valleys with a barrier of under 15 meV between them count as one."]}, "run_times": {"this_property": ["r²SCAN+SOC single point with band energies, 5 runs (38 atoms, 3×3×3 k-mesh): from 18 s (bands at 2 k-points) to 3.0 min (bands at 43 k-points) on 16 vCPUs, summing to 5.6 min.", "Gaussian-process model of a hybrid's correction to the bands, 3 runs: 1 s each on 4 vCPUs (AMD EPYC), summing to 3 s.", "HSE06+SOC single point with band energies, 5 runs (38 atoms, 2×2×2 k-mesh, bands at 6 k-points, light settings): 4.6 to 8.7 min each on 32 vCPUs (Intel Xeon), summing to 33 min.", "BoltzTraP2, band interpolation and Boltzmann transport (38 atoms, 32 bands, 40 irreducible k-points): 5 s on 4 vCPUs (AMD EPYC).", "BoltzTraP2, band interpolation and search for valleys (38 atoms, 32 bands, 40 irreducible k-points): 3 s on 4 vCPUs (AMD EPYC).", "Together these used 19 vCPU-hours."]}}